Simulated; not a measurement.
{"property": "hyperfine couplings of a paramagnetic defect, as ESR and ENDOR would see them", "host": "hexagonal La₂O₃", "formula": "La2O3", "defect": "N on a site of O next to Si on a site of La", "symbol": "N_O–Si_La", "charge": -1, "spin_S": "1/2", "lies_on": "site 2 of O's 2 kinds (4 La at a mean 2.39 Å in the crystal)", "method": "Every coupling is calculated by DFT, and not measured, in the plane-wave PAW program VASP 6.6.1 (a patched build), with the tensors as in Szász, Hornos, Marsman and Gali (Phys. Rev. B 88, 075202). Each is under its method's name: the screened hybrid HSE06; DD-PBE0, an unscreened hybrid with a share of 1/ε∞ = 0.225 of exact exchange (with ε∞ from r²SCAN in our DFT code); the meta-GGA r²SCAN; or the GGA PBEsol. With less exact exchange a trapped carrier tends to spread further. The cell has 120 sites, on r²SCAN's lattice from our DFT code, with the Γ point alone, a cutoff of 400 eV and the PAW files La_GW, N, O and Si_GW. The starting structure and the spin came from an earlier search over sites, shapes and spins, in r²SCAN and HSE06 in our DFT code. HSE06 relaxed it at that spin, aiming at forces under 0.05 eV/Å. Each method was then made self-consistent at that one structure and spin, from HSE06's orbitals. The contact term includes VASP's perturbative term for the core's polarisation at N and O, which VASP finds with a GGA's potential in every method. It leaves out the frozen core's polarisation at La and Si. No quadrupole coupling is given for La, as the field gradient there depends too much on the PAW file or on spin–orbit coupling. The calculation is scalar-relativistic, with no spin–orbit coupling, and so has no g shift and no orbital term. It has no vibrations either. Nuclear spins, moments and abundances are from EasySpin's table, after Stone (IAEA INDC(NDS)-0658 and 0650).", "lab_check": "For nuclei other than transition-metal guests' own, the method passed its check against 73 measured couplings of 45 centres: HSE06's median error in a coupling's size was 7%, with 65 within 30%. DD-PBE0's was 7%, r²SCAN's 10% and PBEsol's 19%. HSE06's median error in 16 measured quadrupole couplings' sizes was 8%, and 58 of 71 centres had the point group of their source's model. Signs weren't checked, and many of the measured values were read from abstracts or from others' tables. Another 8 measured centres have no finished calculation.", "known_error": "In tests in HSE06 on a few centres, the largest coupling of the atom with the most spin changed by up to 7% in a cell twice as large (5 centres, in SiC, AlN, Si₃N₄ and HfO₂), by up to 3% with a higher cutoff and finer grids (9 centres), and by under 1% when relaxed further (10). In the first two of those tests, weaker couplings changed by up to 11% and 6%. All of those were at the Γ point. For five more centres in smaller cells of InGaZnO₄, In₂O₃ and ZnO, three of them at a mean-value point, the higher cutoff and finer grids changed none by over 4%. In narrower gaps the spin reaches further, and the errors are larger: for Se⁺ in Si, in PBEsol, 512 sites on a mesh changed the nearest Si's coupling by about 20%, and a weaker one by over a factor of two. Each PAW file was tested on a few small radicals or free ions, against all-electron X2C in PySCF in the same functional, with the coupling's operator by our own code. Each isotope below has VASP's error in a for the worst test with s-like spin, and for the worst with pure p or d spin, whose a comes from polarisation alone, where there was such a test. Those errors are percentages of the all-electron HSE06 value, and a positive one lies on the side away from zero. With p or d spin, much of r²SCAN's and PBEsol's difference from HSE06 in a is this error in the core's treatment, so b and the atoms' spins compare the functionals more fairly. The field gradients weren't tested in that way. Quadrupole couplings of B, Zn, Ga, Ge and In may be somewhat off. Searching 61 defects again, with three times the random moves, found a lower state at 7 of their 183 stable charges (4%).", "definitions": "Couplings are for H = S·A·I, with the state's whole spin S, and include the sign of the isotope's magnetic moment. The isotropic part a is the contact term. The axial part b is half of the dipolar principal value of largest size, so an axial tensor has a + 2b along its axis and a − b across it. At g = 2, 28.0 MHz splits a line by 1 mT. Vzz is the electric field gradient's principal value of largest size, and η is |Vxx − Vyy|/|Vzz|. In the methods other than HSE06, b and Vzz are from the principal values whose axes lie nearest to HSE06's. An atom's spin is the net spin, in electrons, of all the space that is nearer to it than to any other atom, so a vacancy's is shared among its neighbours. The parts by angular momentum are those within its PAW sphere, which misses much of a diffuse orbital and can take in some of a neighbour's. Places are in Å from the defect's middle. They and the axes are in the Cartesian frame of the primitive cell below. A small v is a vacancy.", "notes": ["In the search this charge was never the lowest, at any Fermi level in the gap, so it would be seen only out of equilibrium, as after light or irradiation.", "In HSE06 26% of the net spin lies on the half of the cell's atoms that are furthest from the defect and from its main spins, so the cell is too small for this state, and its couplings would be quite different in a real crystal."], "structure_in_HSE06": {"in_words": "One Si lies 0.97 Å from a 7-fold site of La, with 3 O at 1.67 to 1.71 Å, 1 N at 1.70 Å and 1 La at 3.16 Å. One N lies 0.52 Å from a 4-fold site of O, with 1 Si at 1.70 Å, 3 La at 2.50 to 2.58 Å and 5 O at 2.68 to 3.10 Å. Those two atoms are 1.70 Å apart.", "atoms_as_element_x_y_z_spin": ["Si -0.73 -0.42 -0.14 0.00", "N 0.73 0.42 0.14 0.00", "O -0.79 -2.07 0.15 0.00", "O -2.18 0.34 0.18 0.04", "O -0.84 -0.44 -1.85 0.00", "La 1.05 2.81 0.78 0.00", "La 2.97 -0.49 0.79 0.00", "La 1.20 0.70 -2.38 0.00", "O 3.09 -0.43 -1.62 0.00", "O 1.18 2.91 -1.65 0.00", "La -0.80 -2.75 -2.45 0.00", "La -2.88 0.74 -2.35 0.12", "O 1.49 -1.83 2.44 0.00", "O -0.88 2.22 2.41 0.00", "O 2.99 1.71 2.26 0.00", "La 1.17 0.67 3.78 0.00", "O -3.10 -1.78 2.40 0.00"]}, "spin_on_all_atoms_by_element": {"HSE06": {"La": 0.54, "N": 0.0, "O": 0.45, "Si": 0.0}, "DD-PBE0": {"La": 0.54, "N": 0.0, "O": 0.45, "Si": 0.0}, "r²SCAN": {"La": 0.56, "N": 0.0, "O": 0.43, "Si": 0.0}, "PBEsol": {"La": 0.58, "N": 0.0, "O": 0.42, "Si": 0.0}}, "isotopes": {"²⁹Si": {"I": "1/2", "γ/2π_MHz/T": -8.465, "natural_abundance_percent": 4.6832, "tests_on_radicals": {"with s-like spin": {"all_electron_a_in_HSE06_MHz": -416, "VASP's_error_percent": {"HSE06": 1, "r²SCAN": -5, "PBEsol": 2}}, "with pure p spin": {"all_electron_a_in_HSE06_MHz": -145, "VASP's_error_percent": {"HSE06": 3, "r²SCAN": -15, "PBEsol": 8}}, "VASP's_error_in_b_in_HSE06_percent": -1}}, "¹⁴N": {"I": "1", "γ/2π_MHz/T": 3.078, "Q_barn": 0.02044, "natural_abundance_percent": 99.632, "tests_on_radicals": {"with s-like spin": {"all_electron_a_in_HSE06_MHz": 127, "VASP's_error_percent": {"HSE06": 2, "r²SCAN": 13, "PBEsol": 5}}, "with pure p spin": {"all_electron_a_in_HSE06_MHz": 26.2, "VASP's_error_percent": {"HSE06": 6, "r²SCAN": 67, "PBEsol": 22}}, "VASP's_error_in_b_in_HSE06_percent": 3}}, "¹³⁹La": {"I": "7/2", "γ/2π_MHz/T": 6.061, "Q_barn": 0.2, "natural_abundance_percent": 99.91, "tests_on_radicals": {"with pure d spin": "none", "with s-like spin": {"all_electron_a_in_HSE06_MHz": 2920, "VASP's_error_percent": {"HSE06": -8, "r²SCAN": -11, "PBEsol": -17}}, "VASP's_error_in_b_in_HSE06_percent": -2}}, "¹⁷O": {"I": "5/2", "γ/2π_MHz/T": -5.774, "Q_barn": -0.0256, "natural_abundance_percent": 0.038, "tests_on_radicals": {"with s-like spin": {"all_electron_a_in_HSE06_MHz": -275, "VASP's_error_percent": {"HSE06": 3, "r²SCAN": 15, "PBEsol": 6}}, "with pure p spin": {"all_electron_a_in_HSE06_MHz": -58.8, "VASP's_error_percent": {"HSE06": 5, "r²SCAN": 69, "PBEsol": 19}}, "VASP's_error_in_b_in_HSE06_percent": 2}}}, "about_the_shells": "No symmetry was imposed on the runs. The approximate point group has those of the crystal's operations that keep the nearby atoms within 0.07 Å (0.2 Å in a flexible network, if its bonds match), and the main spins and their couplings within 15%, in HSE06 or on a mesh if one was run. Spins and tensors are averaged over it, since the supercell and its k-point often have less symmetry than the defect. Where they split like nuclei by more than that, the group found is too low. A shell is the nuclei of one element that lie about as far from the defect's middle and whose principal values match within about 5% of the largest, by symmetry or by chance. Its values are their mean, and its place, neighbours and axis are those of one of them. Only the defect's own atoms, those with the most spin and the most strongly coupled are given, and none that lies nearly as close to the defect's image in the next cell. The values are for one frozen structure, whose spin can be gathered on fewer atoms than ESR finds. A real centre that hops or tunnels between like distortions shows their average, and one on another of the host's sites may differ.", "approximate_point_group": "C1", "shells": [{"nucleus": "²⁹Si", "count": 1, "role": "the defect's own", "place_Å": "-0.73 -0.42 -0.14", "from_the_nearest_atom_with_the_most_spin_Å": 3.92, "neighbours": "3 O at 1.67 to 1.71 Å, 1 N at 1.70 Å and 1 La at 3.16 Å", "spin_on_each_atom": {"HSE06": 0.004, "DD-PBE0": 0.004, "r²SCAN": 0.004, "PBEsol": 0.004}, "spin_in_its_sphere_in_HSE06": {"s": 0.002, "p": 0.001, "d": 0.001}, "isotropic_a_MHz": {"HSE06": -15.4, "DD-PBE0": -15.3, "r²SCAN": -13.9, "PBEsol": -15.0}, "axial_b_MHz": {"HSE06": -0.43, "DD-PBE0": -0.42, "r²SCAN": -0.43, "PBEsol": -0.31}, "principal_values_in_HSE06_MHz": [-16.2, -15.0, -14.9], "axis_of_b_in_HSE06": "0.87 -0.35 -0.34"}, {"nucleus": "¹⁴N", "count": 1, "role": "the defect's own", "place_Å": "0.73 0.42 0.14", "from_the_nearest_atom_with_the_most_spin_Å": 4.24, "neighbours": "1 Si at 1.70 Å and 3 La at 2.50 to 2.58 Å", "spin_on_each_atom": {"HSE06": 0.001, "DD-PBE0": 0.001, "r²SCAN": 0.001, "PBEsol": 0.001}, "isotropic_a_MHz": {"HSE06": 0.42, "DD-PBE0": 0.42, "r²SCAN": 0.41, "PBEsol": 0.49}, "core's_part_of_a_in_HSE06_MHz": -0.02, "axial_b_MHz": {"HSE06": 0.05, "DD-PBE0": 0.05, "r²SCAN": 0.05, "PBEsol": 0.05}, "principal_values_in_HSE06_MHz": [0.52, 0.42, 0.32], "quadrupole_coupling_eQVzz/h_MHz": {"HSE06": 0.8, "DD-PBE0": 0.8, "r²SCAN": 0.77, "PBEsol": 0.72}, "η_in_HSE06": 0.47}, {"nucleus": "¹³⁹La", "count": 1, "place_Å": "-2.88 0.74 -2.35", "from_the_nearest_atom_with_the_most_spin_Å": 3.76, "neighbours": "7 O at 2.33 to 2.85 Å", "spin_on_each_atom": {"HSE06": 0.118, "DD-PBE0": 0.117, "r²SCAN": 0.115, "PBEsol": 0.11}, "spin_in_its_sphere_in_HSE06": {"s": 0.002, "p": 0.004, "d": 0.05, "f": 0.008}, "isotropic_a_MHz": {"HSE06": 58.4, "DD-PBE0": 57.7, "r²SCAN": 56.8, "PBEsol": 58.8}, "axial_b_MHz": {"HSE06": 5.42, "DD-PBE0": 5.75, "r²SCAN": 5.23, "PBEsol": 6.27}, "principal_values_in_HSE06_MHz": [69.2, 55.6, 50.3], "axis_of_b_in_HSE06": "0.71 -0.41 -0.58"}, {"nucleus": "¹³⁹La", "count": 1, "role": "the one with the most spin in HSE06", "place_Å": "-2.71 2.84 0.76", "neighbours": "7 O at 2.41 to 2.94 Å", "spin_on_each_atom": {"HSE06": 0.13, "DD-PBE0": 0.129, "r²SCAN": 0.131, "PBEsol": 0.122}, "spin_in_its_sphere_in_HSE06": {"s": 0.002, "p": 0.006, "d": 0.048, "f": 0.011}, "isotropic_a_MHz": {"HSE06": 36.3, "DD-PBE0": 35.5, "r²SCAN": 42.5, "PBEsol": 37.8}, "axial_b_MHz": {"HSE06": 10.9, "DD-PBE0": 11.2, "r²SCAN": 10.5, "PBEsol": 10.6}, "principal_values_in_HSE06_MHz": [58.2, 25.9, 24.9], "axis_of_b_in_HSE06": "0.72 0.54 0.44"}, {"nucleus": "¹³⁹La", "count": 1, "place_Å": "-4.61 -0.46 0.78", "from_the_nearest_atom_with_the_most_spin_Å": 3.81, "neighbours": "7 O at 2.40 to 2.91 Å", "spin_on_each_atom": {"HSE06": 0.123, "DD-PBE0": 0.123, "r²SCAN": 0.124, "PBEsol": 0.117}, "spin_in_its_sphere_in_HSE06": {"s": 0.001, "p": 0.006, "d": 0.046, "f": 0.01}, "isotropic_a_MHz": {"HSE06": 32.8, "DD-PBE0": 32.1, "r²SCAN": 38.8, "PBEsol": 35.6}, "axial_b_MHz": {"HSE06": 10.4, "DD-PBE0": 10.6, "r²SCAN": 9.99, "PBEsol": 10.2}, "principal_values_in_HSE06_MHz": [53.6, 23.0, 22.0], "axis_of_b_in_HSE06": "0.11 0.89 -0.44"}, {"nucleus": "¹³⁹La", "count": 1, "place_Å": "-4.74 -2.79 -2.29", "from_the_nearest_atom_with_the_most_spin_Å": 6.71, "neighbours": "7 O at 2.32 to 2.74 Å", "spin_on_each_atom": {"HSE06": 0.005, "DD-PBE0": 0.005, "r²SCAN": 0.007, "PBEsol": 0.008}, "spin_in_its_sphere_in_HSE06": {"d": 0.003, "f": 0.002}, "isotropic_a_MHz": {"HSE06": 23.4, "DD-PBE0": 23.6, "r²SCAN": 21.7, "PBEsol": 24.3}, "axial_b_MHz": {"HSE06": -0.39, "DD-PBE0": -0.39, "r²SCAN": -0.41, "PBEsol": -0.39}, "principal_values_in_HSE06_MHz": [24.0, 23.6, 22.6], "axis_of_b_in_HSE06": "-0.07 -0.39 0.92"}, {"nucleus": "¹³⁹La", "count": 1, "place_Å": "-0.76 4.14 -2.30", "from_the_nearest_atom_with_the_most_spin_Å": 3.86, "neighbours": "7 O at 2.32 to 2.79 Å", "spin_on_each_atom": {"HSE06": 0.005, "DD-PBE0": 0.005, "r²SCAN": 0.007, "PBEsol": 0.008}, "spin_in_its_sphere_in_HSE06": {"d": 0.003, "f": 0.002}, "isotropic_a_MHz": {"HSE06": 22.3, "DD-PBE0": 22.5, "r²SCAN": 20.6, "PBEsol": 23.6}, "axial_b_MHz": {"HSE06": -0.35, "DD-PBE0": -0.35, "r²SCAN": -0.38, "PBEsol": -0.37}, "principal_values_in_HSE06_MHz": [22.9, 22.5, 21.6], "axis_of_b_in_HSE06": "0.22 0.21 0.95"}, {"nucleus": "¹⁷O", "count": 1, "place_Å": "-4.68 -0.56 -1.64", "from_the_nearest_atom_with_the_most_spin_Å": 4.61, "neighbours": "4 La at 2.32 to 2.42 Å", "spin_on_each_atom": {"HSE06": 0.079, "DD-PBE0": 0.079, "r²SCAN": 0.074, "PBEsol": 0.068}, "spin_in_its_sphere_in_HSE06": {"p": 0.016}, "isotropic_a_MHz": {"HSE06": -2.43, "DD-PBE0": -2.29, "r²SCAN": -4.47, "PBEsol": -0.23}, "core's_part_of_a_in_HSE06_MHz": 2.9, "axial_b_MHz": {"HSE06": -4.13, "DD-PBE0": -4.13, "r²SCAN": -4.13, "PBEsol": -3.16}, "principal_values_in_HSE06_MHz": [-10.7, 1.81, 1.58], "axis_of_b_in_HSE06": "-0.03 0.94 0.34", "quadrupole_coupling_eQVzz/h_MHz": {"HSE06": 0.92, "DD-PBE0": 0.92, "r²SCAN": 0.86, "PBEsol": 0.79}, "η_in_HSE06": 0.78}], "agreement_between_methods": {"about": "Each is against HSE06. The overlap is 1 − Σ|s − s′|/Σ(|s| + |s′|) over all atoms, and is 1 where their spins are the same. The counts and the mean are over the shells above that have a principal value of 5 MHz or more in HSE06, and the mean is of the changes' sizes, in the principal value whose axis lies nearest to that of HSE06's largest. DD-PBE0 has nearly HSE06's share of exact exchange in this host, so their agreement is little test.", "DD-PBE0": {"overlap_of_the_atoms'_spins": 1.0, "shells_with_the_same_sign_of_a": "7 of 7", "same_strongest_shell": true, "mean_change_in_the_largest_principal_value_percent": 1}, "r²SCAN": {"overlap_of_the_atoms'_spins": 0.97, "shells_with_the_same_sign_of_a": "7 of 7", "same_strongest_shell": true, "mean_change_in_the_largest_principal_value_percent": 9}, "PBEsol": {"overlap_of_the_atoms'_spins": 0.93, "shells_with_the_same_sign_of_a": "7 of 7", "same_strongest_shell": true, "mean_change_in_the_largest_principal_value_percent": 9}}, "host_crystal": {"space_group": "P-3m1", "primitive_cell_Å": ["3.9352 0.0000 0.0000", "-1.9676 3.4080 0.0000", "0.0000 0.0000 6.1270"], "supercell_matrix": [[2, 4, 0], [2, -2, 0], [-1, -2, -2]], "nearest_image_Å": 13.6}, "run_times": ["a rough start in PBEsol or PBEsol+U, an HSE06 relaxation, and the couplings in HSE06 and then in the three other methods, in VASP (120 atoms): 7,420 s on 16 vCPUs (Intel Xeon)."]}